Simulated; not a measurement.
{"formula": "Sb", "space_group": "R-3m", "property": "the elastic constants, and the bulk, shear and Young's moduli", "method": {"name": "small strains, starting from the crystal as relaxed in PBE", "program": "our DFT code", "run_in": "PBE", "as_run": ["Our DFT code strained the relaxed crystal, in PBE."], "by_quantity": ["bulk modulus: PBE, Hill's mean"], "in_general": "The cell is strained slightly along each independent direction, its atoms are relaxed, and the elastic constants are read from the stresses, in the ground state's own method and magnetic order. The moduli are Hill's means for a dense polycrystal at 0 K. They say how a perfect crystal gives at first, and nothing of when it yields or breaks. Our DFT code, VASP or ABINIT gives the forces and stresses, and our own scripts fit the constants to them. Outside our DFT code they also relax the atoms, and they correct VASP's stress for its cutoff."}, "notes": ["Our DFT code strained the relaxed crystal, in PBE."], "caution": "Some of these results are doubtful; see the notes after them.", "values": {"bulk_modulus_in_GPa": 34, "shear_modulus_in_GPa": 24, "Young's_modulus_in_GPa": 58}, "structure": {"cell": {"a": 4.375, "c": 11.536}, "sites": [["Sb", "6c", 0, 0, 0.2328]], "relaxed_in": "PBE", "starting_structure": "a measured one from the Crystallography Open Database"}, "notes_on_the_results": {"notes": ["Elastic constants in GPa (atoms relaxed under strains of about 2%, x along a and y in the plane of a and b): C₁₁ = 89.4, C₁₂ = 22.9, C₁₃ = 19.7, C₃₃ = 35.4, C₄₄ = 28.0, C₁₄ = −16.5.", "A polycrystal, by Hill's mean: bulk modulus 34.2 GPa, shear modulus 23.7 GPa, Young's modulus 57.8 GPa, Poisson's ratio 0.22. The crystal is so anisotropic that the mean is only a rough guide, since Reuss's and Voigt's bounds put the shear modulus between 19.4 and 28.0 GPa."]}, "run_times": {"this_calculation": ["Our DFT code, PBE relaxation in a fixed cell for the elastic constants, 4 runs (2 atoms, 19×19×19 k-mesh): from 24 s (4 steps) to 93 s (5 steps) on 16 vCPUs, summing to 2.9 min."]}}